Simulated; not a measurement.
{"formula": "BiCuOSe", "space_group": "P4/nmm", "property": "point defect", "of": {"defect": "N on Se's site"}, "method": {"name": "r²SCAN supercell at one k-point, searched from several starting structures in PBEsol, corrected for its size, and set against HSE06's band edges", "program": "VASP 6.6.1, with our DFT code for the band edges and the permittivity, and pydefect 0.10.1 for the correction", "known_error": "Twenty-four acceptors' levels were 0.26 eV from measured ones on average, and mostly too deep; formation energies were 0.5 eV off for Schottky and Frenkel pairs, nearly all in halides, and a like calculation of neutral oxygen vacancies was 0.8 eV off."}, "notes": ["Charges from +1 to −1 were calculated, in a supercell of 64 atoms whose images lie 11.1 Å apart. There, at one mean-value k-point, away from Γ, VASP relaxed nine defect structures with PBEsol, and then, with r²SCAN, the best at each charge that the defect held. A relaxation stops, often at its first step in the second functional, once it is predicted to gain under 4 meV more in the first or 8 meV in the second, and that gain is counted. One that runs out of steps may have up to 50 meV left. The size correction (after Kumagai and Oba) uses a static permittivity of 40 to 136 by axis.", "N₂ and O₂ are taken as no richer than at 1000 K and 1 bar, and all else is at 0 K.", "The remaining notes are on the crystal's structure and ground state.", "The ground state's two gaps alone don't show whether spin–orbit coupling has inverted the bands.", "r²SCAN puts Cu's and Ag's filled d levels too high, so such a compound's gap is typically 0.6 to 1.1 eV too narrow, and can close.", "With spin–orbit coupling a gap in r²SCAN is usually too narrow, unless the bands are inverted, so it needn't be nearer the real one than the gap without."], "caution": "Some of these results are doubtful; see the notes after them.", "values": {"host_band_gap_eV": 1.13, "stable_charges": [0, -1], "transition_levels": [{"charges": "0/-1", "above_valence_band_eV": 0.37, "below_conduction_band_eV": 0.76}], "formation_energy_with_fermi_level_at_valence_band_top_eV": {"+1": 4.16, "0": 3.6, "-1": 3.97}, "formation_energy_with_fermi_level_in_mid_gap_eV": 3.41, "growth_for_these_energies": {"favours_the_defect": "most", "chemical_potentials_from_elements_at_0_K_eV": {"N": -1.03, "Se": -0.54}, "in_equilibrium_with": ["elemental Cu", "N₂ gas at 1000 K and 1 bar", "solid Bi₂O₂Se from the Materials Project"]}, "unpaired_electrons": {"0": 1, "-1": 0}}, "structure": {"origin_choice": 2, "cell": {"a": 3.916, "c": 9.035}, "sites": [["Bi", "2c", 0.25, 0.25, 0.3612], ["Cu", "2a", 0.75, 0.25, 0], ["O", "2b", 0.75, 0.25, 0.5], ["Se", "2c", 0.25, 0.25, 0.8276]], "relaxed_in": "r²SCAN", "starting_structure": "a calculated one from the Materials Project"}, "ground_state": {"method": "r²SCAN", "program": "our DFT code", "energy_above_hull_meV_per_atom": 0, "magnetic_order": "none"}, "notes_on_the_results": {"notes": ["Aligned by the mean electrostatic potential, HSE06's valence-band top lies 0.55 eV below r²SCAN's, and its conduction-band bottom 0.05 eV above r²SCAN's, whose gap is 0.54 eV with the supercell's settings. These values leave out spin–orbit coupling, which narrows the ground state's gap by 0.35 eV. Unless it is said below, a deep level stays put while those edges move, so its depth changes by that edge's shift.", "At a charge of −1, it has 2 Cu at 1.87 to 2.07 Å and 2 Bi at 2.25 to 2.31 Å, where Se had 4 Cu at 2.50 Å (of which 2 Cu are now 3.10 to 3.91 Å away), and lies 0.7 Å off the site, and one Cu atom has moved 1.4 Å towards the defect's site. At a charge of 0, with one unpaired electron and 40% of the atoms' spin on one N, it has 4 Cu at 1.84 to 1.91 Å, where Se had 4 Cu at 2.50 Å, and lies 0.8 Å off the site, and 2 Cu atoms have moved 0.8 Å towards the defect's site.", "At a charge of +1 it or the atoms near it can rearrange, but the best such structure that was found misses being stable by 0.55 eV where it comes nearest: it has 3 Cu at 1.92 to 2.02 Å and 1 Bi at 2.29 Å, where Se had 4 Cu at 2.50 Å (of which 1 Cu is now 3.40 Å away), and lies 0.6 Å off the site, and 2 Cu atoms have moved 0.8 to 0.9 Å towards the defect's site.", "The following capture's numbers are only for information, and aren't settled, since its level may in truth be shallow. At a charge of 0 the defect can capture an electron from the conduction-band bottom, which frees 0.76 eV. The atoms then move, by 19.9 amu^½ Å in mass-weighted distance, and give 0.83 eV to phonons, which is more than that, so it gives off no light. Of that relaxation, 0.14 eV is the correction for the cell's size, mostly for the ions' polarisation beyond it. The motion and its forces are only those within the cell. By the forces that set off that motion, the phonons' mean energy is 8 meV, and so the Huang–Rhys factor is 107. The two states' parabolas cross 0.00 eV up, which is the classical barrier to capture without light. Any error in HSE06's gap passes into these energies.", "The depth of the level (0/−1) is nearly all the valence-band top's move to HSE06's and the size correction, so it may in truth be shallow. Only the nearest neighbours are listed, so longer bonds may be left out."]}, "run_times": {"this_property": ["Our DFT code, r²SCAN single point (8 atoms, 64 k-points): 7 s on 4 vCPUs (Intel Xeon).", "Our DFT code, r²SCAN single point (8 atoms, 256 k-points): 6 s on 4 vCPUs (Intel Xeon).", "Our DFT code, HSE06 single point with band energies (8 atoms, 147 k-points, bands at 6 k-points): 1.7 min on 16 vCPUs (Intel Xeon).", "Our DFT code, r²SCAN single point with band energies (8 atoms, 128 k-points, bands at 4 k-points): 8 s on 4 vCPUs (Intel Xeon).", "Our DFT code, r²SCAN DFPT Γ-point phonons, permittivity and Born charges with their ground state (8 atoms, 256 k-points, 1,014-point k-mesh for the density and further k-points of its own for the field's response): 2.1 min on 4 vCPUs (AMD EPYC 9R45).", "Our DFT code, r²SCAN DFPT Γ-point phonons with their ground state (8 atoms, 1,152 k-points): 6 s on one H100 GPU.", "pydefect, finite-size charge corrections, 9 runs: 1 to 4 s each on 4 vCPUs (AMD EPYC), summing to 23 s.", "Its runs, timed or not, include those on the perfect crystal, and any on an element, but not those behind its hull of competing phases."]}}